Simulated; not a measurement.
{"formula": "CaPd14Bi", "space_group": "P4/mmm", "property": "relaxed structure and formation energy", "method": {"name": "r²SCAN", "program": "our DFT code", "known_error": "On alloys and other crystals with few anions or none in our tests, it missed measured formation enthalpies by 0.05 eV per atom and volumes by 1.5% on average. Its competing phases and elements may have used any of our builds. Put on one zero, their energies agreed within 0.13 meV per atom in nine of ten, but about one magnetic run in fifty ended in another state."}, "notes": ["A learned potential took the relaxation's first steps, and DFT finished it. No distortion of lower symmetry was looked for, except any that an order of spins or orbitals brings, so the crystal may be unstable against one.", "The values with spin–orbit coupling rest on a further run, with no atom moved. All the others leave it out. In our tests on six compounds, our DFT code and VASP differed by 0.01 eV per atom on average in the coupling's effect on the formation energy.", "The hull is built from a list of measured and predicted phases of these elements, in the same method. Most of those were relaxed by a learned potential and then loosely by DFT, which in a few left the potential's cell as it was.", "In our tests the cohesive energies of 22 transition metals missed by 0.4 eV per atom on average, and a compound carries its elements' errors in proportion.", "Without spin–orbit coupling, which lowers free atoms of Tl, Pb, Bi and Po, the cohesive energy is too high.", "The states at the Fermi level are averaged over about 0.1 eV.", "A label such as Pd1 counts that element's sites, in the structure's order.", "The formation energy is relative to fcc Ca, fcc Pd (ferromagnetic in r²SCAN, unlike the real metal; the moments lower that metal by about 10 meV per Pd atom) and rhombohedral Bi.", "Our list of phases has no other structure of this formula, so none was compared."], "values": {"formation_energy_eV_per_atom": -0.189, "energy_above_hull_meV_per_atom": 29, "cohesive_energy_eV_per_atom": 4.05, "band_gap_eV": 0.0, "states_at_fermi_level_per_eV_per_atom": 1.13, "unenhanced_sommerfeld_coefficient_mJ_per_K2_per_mol_of_atoms": 2.67, "density_g_per_cm3": 11.32, "volume_Å3_per_atom": 15.94, "magnetic_order": "none", "formation_energy_with_spin_orbit_eV_per_atom": -0.174, "band_gap_with_spin_orbit_eV": 0.0, "states_at_fermi_level_with_spin_orbit_per_eV_per_atom": 1.13, "dimensions_of_bonding": 3, "is_polar": false, "nearest_neighbours_Å": {"Pd–Pd": 2.77, "Ca–Pd": 2.82, "Pd–Bi": 2.82}, "neighbours": {"Ca": "12 Pd (4 at 2.82 and 8 at 2.88 Å) [cuboctahedron]", "Pd1, Pd2 and Pd3": "12 Pd at 2.77 to 2.82 Å [cuboctahedron]", "Pd4": "2 Ca at 2.82 Å, 2 Bi at 2.82 Å and 8 Pd at 2.88 Å [cuboctahedron]", "Pd5": "10 Pd at 2.77 to 2.88 Å, 1 Bi at 2.88 Å and 1 Ca at 2.88 Å [cuboctahedron]", "Bi": "12 Pd (4 at 2.82 and 8 at 2.88 Å) [cuboctahedron]"}, "shortest_distances_of_other_pairs_Å": {"Ca–Bi": 3.99}, "lowest_mixture_of_other_formulas": [{"formula": "Pd13Bi2", "space_group": "P-1", "share_of_atoms": 0.469, "formation_energy_eV_per_atom": -0.161, "structure_is_from": "our own calculations"}, {"formula": "Pd", "share_of_atoms": 0.281}, {"formula": "CaPd3", "space_group": "R-3m", "share_of_atoms": 0.25, "formation_energy_eV_per_atom": -0.571, "structure_is_by_analogy": true}], "energy_above_that_mixture_meV_per_atom": 29}, "structure": {"cell": {"a": 5.646, "c": 8.001}, "sites": [["Ca", "1a", 0, 0, 0], ["Pd", "1b", 0, 0, 0.5], ["Pd", "1d", 0.5, 0.5, 0.5], ["Pd", "2e", 0, 0.5, 0.5], ["Pd", "2f", 0, 0.5, 0], ["Pd", "8r", 0.2505, 0.2505, 0.2593], ["Bi", "1c", 0.5, 0.5, 0]], "relaxed_in": "r²SCAN", "before_relaxation": {"source": "a calculated one from the Alexandria database", "space_group": "P4/mmm", "cell": {"a": 5.716, "c": 8.037}, "sites": [["Ca", "1a", 0, 0, 0], ["Pd", "1b", 0, 0, 0.5], ["Pd", "1d", 0.5, 0.5, 0.5], ["Pd", "2e", 0, 0.5, 0.5], ["Pd", "2f", 0, 0.5, 0], ["Pd", "8r", 0.2506, 0.2506, 0.2596], ["Bi", "1c", 0.5, 0.5, 0]]}}, "notes_on_the_results": {"notes": ["No lower state came from starting with parallel or opposed spins. The first, coarse run had moments, which died in the relaxation."]}, "run_times": {"relaxation_and_ground_state": ["The learned potential PET-MAD, first guess at the structure, which DFT may not use (16 atoms): 9 s on 4 vCPUs (AMD EPYC).", "Our DFT code, r²SCAN single point, 15 runs (16 atoms): from 21 s (36 k-points, spin-polarised) to 76 s (150 k-points, spin-polarised, light settings) on 4 vCPUs (Intel Xeon), summing to 11 min.", "Our DFT code, r²SCAN single point, 3 runs (16 atoms): from 14 s (150 k-points, spin-polarised, light settings) to 43 s (864 k-points) on 16 vCPUs, summing to 80 s.", "Our DFT code, r²SCAN relaxation, 2 runs (16 atoms, 150 k-points, spin-polarised, 5 steps): 37 to 43 s each on 16 vCPUs (Intel Xeon).", "Our DFT code, r²SCAN single point with band energies (16 atoms, 245 k-points, bands at 108 k-points): 39 s on 16 vCPUs (Intel Xeon).", "Our DFT code, r²SCAN single point with density of states (16 atoms, 72 k-points, 576-point k-mesh for the density of states): 7 s on 16 vCPUs (AMD EPYC).", "Our DFT code, r²SCAN+SOC single point with density of states (16 atoms, 72 k-points, 576-point k-mesh for the density of states): 1.8 min on 16 vCPUs (Intel Xeon).", "Together these used 2.1 vCPU-hours."]}}